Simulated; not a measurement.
{"formula": "Al2SiTe6", "space_group": "C2/c", "property": "effective masses", "method": {"name": "r²SCAN+rVV10 without spin–orbit coupling or phonons, as the bare bands' conductivity masses, averaged over each edge's carriers at 300 K", "program": "The DFT code and BoltzTraP2 26.3.1", "known_error": "In our tests against HSE06 with spin–orbit coupling, r²SCAN's mean masses were 8% off for the electrons of 12 semiconductors and 13% off for the holes of nine, which were mostly too light."}, "notes": ["A carrier's mass is the harmonic mean over directions.", "The distance to the next band is the least at one k-point, among the states within 0.1 eV of the edge.", "Spin–orbit coupling on its heavy atoms can change the masses markedly.", "Coordinates of k are in the reciprocal axes of the conventional cell.", "The remaining notes are on the crystal's structure and ground state.", "The gap in r²SCAN+rVV10 is typically 20 to 30% too narrow, by our tests."], "structure": {"cell": {"a": 13.654, "b": 12.999, "c": 8.544, "beta": 119.44}, "sites": [["Al", "8f", 0.2101, 0.1263, -0.0029], ["Si", "4e", 0, 0.6319, 0.25], ["Te", "8f", 0.0829, 0.0635, 0.1273], ["Te", "8f", 0.1317, 0.4663, 0.0286], ["Te", "8f", 0.144, 0.2539, 0.7176]], "relaxed_in": "r²SCAN+rVV10", "starting_structure": "a calculated one from the Alexandria database"}, "values": {"electron_mass_mₑ": 1.2, "electron_masses_by_direction_mₑ": {"at 7° from the normal to the bc plane": 0.55, "along b": 2.3, "at 7° from c": 4.2}, "electron_density_of_states_mass_mₑ": 2.7, "effective_density_of_conduction_states_at_300_K_per_cm3": 1.1e+20, "conduction_bottom_at": "near k = (0.32, 0, 0.29)", "distance_to_the_next_conduction_band_eV": 0.05, "hole_mass_mₑ": 1.4, "hole_masses_by_direction_mₑ": {"at 16° from [101]": 0.69, "at 13° from [10−1]": 2.4, "along b": 3.7}, "hole_density_of_states_mass_mₑ": 2.3, "effective_density_of_valence_states_at_300_K_per_cm3": 8.5e+19, "valence_top_at": "zone-boundary point k = (0, 1, 0)", "distance_to_the_next_valence_band_eV": 0.01}, "ground_state": {"method": "r²SCAN+rVV10", "program": "dft", "energy_above_hull_meV_per_atom": 119, "magnetic_order": "none"}, "run_times": {"this_property": ["r²SCAN+rVV10 single point with band energies, 6 runs (18 atoms, 18 k-points): from 7 s (bands at 27 k-points) to 59 s (bands at 320 k-points) on 16 vCPUs (AMD EPYC), summing to 3.5 min.", "r²SCAN+rVV10 single point with band energies (18 atoms, 18 k-points, bands at 1 k-point): 18 s on 4 vCPUs (AMD EPYC).", "BoltzTraP2, band interpolation and Boltzmann transport (18 atoms, 7 bands, 713 irreducible k-points): 13 s on 4 vCPUs (AMD EPYC).", "Together these used 58 vCPU-minutes."]}}